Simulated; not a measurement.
{"formula": "Mg2(BO3)F", "space_group": "Pnma", "property": "elastic stiffness", "method": {"name": "r²SCAN, from the stresses under strains of about 1% with the atoms relaxed, at 0 K", "program": "dft", "known_error": "In our tests of r²SCAN on semiconductors and insulators without moments, the bulk modulus was typically 6% from the measured one (167 crystals), and the shear modulus 4%, mostly too high (57)."}, "notes": ["The constants are the independent ones, in Voigt's notation, with x along a and y in the plane of a and b.", "The first three moduli are a polycrystal's, as Hill's means of Reuss's and Voigt's bounds, and they give the sound speeds and the Debye temperature. The hydrostatic bulk modulus is a single crystal's, in the limit of zero pressure. The minimum conductivity is Cahill's estimate of what vibrations alone would carry in the same solid fully disordered, at high temperature, and isn't the crystal's.", "An elastically stable crystal can still have unstable vibrations.", "The remaining notes are on the crystal's structure and ground state.", "The gap in r²SCAN is typically 20 to 30% too narrow, by our tests."], "values": {"bulk_modulus_GPa": 132, "shear_modulus_GPa": 64.6, "young_modulus_GPa": 167, "poisson_ratio": 0.29, "elastically_stable": true, "elastic_constants_GPa": {"C11": 288, "C12": 66.7, "C13": 79.0, "C22": 212, "C23": 64.6, "C33": 278, "C44": 36.5, "C55": 82.0, "C66": 42.6}, "density_g_per_cm3": 3.09, "hydrostatic_bulk_modulus_GPa": 130, "bulk_modulus_bounds_GPa": [130, 133], "shear_modulus_bounds_GPa": [59.1, 70.1], "universal_anisotropy_index": 0.95, "bulk_over_shear_modulus": 2.04, "young_moduli_along_x_y_z_GPa": [253, 188, 246], "linear_compressibilities_along_x_y_z_per_TPa": [2.08, 3.38, 2.22], "longitudinal_sound_speed_km_per_s": 8.39, "transverse_sound_speed_km_per_s": 4.57, "mean_sound_speed_km_per_s": 5.1, "debye_temperature_K": 712, "minimum_lattice_thermal_conductivity_W_per_m_K": 2.1}, "structure": {"cell": {"a": 9.328, "b": 3.091, "c": 9.41}, "sites": [["Mg", "4c", 0.1017, 0.25, 0.1813], ["Mg", "4c", 0.1345, 0.25, 0.57], ["B", "4c", 0.173, 0.25, 0.87], ["O", "4c", 0.0285, 0.25, 0.8571], ["O", "4c", 0.2387, 0.25, 0.0025], ["O", "4c", 0.2569, 0.25, 0.7483], ["F", "4c", 0.0081, 0.25, 0.39]], "relaxed_in": "r²SCAN", "starting_structure": "a measured one from the Crystallography Open Database"}, "ground_state": {"method": "r²SCAN", "program": "dft", "energy_above_hull_meV_per_atom": 4, "magnetic_order": "none"}, "run_times": {"this_property": ["r²SCAN relaxation in a fixed cell for the elastic constants, 7 runs (28 atoms, 84 k-points): from 8 s (2 steps) to 20 s (5 steps) on 16 vCPUs (AMD EPYC), summing to 2.0 min."]}}